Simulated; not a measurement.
{"formula": "Zr6C3ON2", "space_group": "C2/m", "property": "relaxed structure and formation energy", "method": {"name": "r²SCAN", "program": "dft", "known_error": "On compounds other than oxides and halides in our tests, it missed measured formation enthalpies by 0.06 eV per atom and volumes by 1.6% on average. Its competing phases and elements may have used any of our builds. Put on one zero, their energies agreed within 0.13 meV per atom in nine of ten, but about one magnetic run in fifty ended in another state."}, "notes": ["A learned potential took the relaxation's first steps, and DFT finished it. No distortion of lower symmetry was looked for, except any that an order of spins or orbitals brings, so the crystal may be unstable against one.", "The hull is built from a list of measured and predicted phases of these elements, in the same method. Most of those were relaxed by a learned potential and then loosely by DFT, which in a few left the potential's cell as it was.", "In our tests the cohesive energies of 22 transition metals missed by 0.4 eV per atom on average, and a compound carries its elements' errors in proportion.", "The states at the Fermi level are averaged over about 0.1 eV.", "A label such as Zr1 counts that element's sites, in the structure's order.", "The formation energy is relative to ω-Zr (lower in r²SCAN than its usual form), graphite, O₂ molecules and N₂ molecules.", "Our list of phases has no other structure of this formula, so none was compared."], "values": {"formation_energy_eV_per_atom": -1.681, "energy_above_hull_meV_per_atom": 9, "cohesive_energy_eV_per_atom": 7.46, "band_gap_eV": 0.0, "states_at_fermi_level_per_eV_per_atom": 0.25, "unenhanced_sommerfeld_coefficient_mJ_per_K2_per_mol_of_atoms": 0.58, "density_g_per_cm3": 6.89, "volume_Å3_per_atom": 12.59, "magnetic_order": "none", "dimensions_of_bonding": 3, "is_polar": false, "nearest_neighbours_Å": {"Zr–C": 2.26, "Zr–N": 2.32, "Zr–O": 2.39}, "neighbours": {"Zr1": "3 C at 2.33 Å and 3 N at 2.34 Å [ZrC₃N₃ octahedron]", "Zr2": "3 C (1 at 2.27 and 2 at 2.31 Å), 2 N at 2.32 Å and 1 O at 2.39 Å [ZrC₃N₂O octahedron]", "Zr3": "3 C (2 at 2.26 and 1 at 2.30 Å), 1 N at 2.32 Å and 2 O at 2.39 Å [ZrC₃NO₂ octahedron, angles 87 to 93°]", "C1 and C2": "6 Zr at 2.26 to 2.33 Å", "O": "6 Zr at 2.39 Å", "N": "6 Zr (3 at 2.32 and 3 at 2.34 Å)"}, "shortest_distances_of_other_pairs_Å": {"Zr–Zr": 3.12}, "lowest_mixture_of_other_formulas": [{"formula": "Zr2CN", "space_group": "I4_1/amd", "share_of_atoms": 0.444, "formation_energy_eV_per_atom": -1.534, "structure_is_from": "our own calculations"}, {"formula": "Zr6C3N2", "space_group": "C2/m", "share_of_atoms": 0.306, "formation_energy_eV_per_atom": -1.358, "structure_is_by_analogy": true}, {"formula": "Zr3C2O", "space_group": "C2/m", "share_of_atoms": 0.167, "formation_energy_eV_per_atom": -1.69, "structure_is_by_analogy": true}, {"formula": "ZrO2", "space_group": "P2_1/c", "share_of_atoms": 0.083, "formation_energy_eV_per_atom": -3.742, "structure_is_from": "the Materials Project"}], "energy_above_that_mixture_meV_per_atom": 9}, "structure": {"cell": {"a": 14.354, "b": 3.283, "c": 6.595, "beta": 103.51}, "sites": [["Zr", "4i", 0.1672, 0, 0.0842], ["Zr", "4i", 0.1709, 0, 0.5837], ["Zr", "4i", 0.4987, 0, 0.7629], ["C", "2a", 0, 0, 0], ["C", "4i", 0.3338, 0, 0.6654], ["O", "2c", 0, 0, 0.5], ["N", "4i", 0.3351, 0, 0.1708]], "relaxed_in": "r²SCAN", "before_relaxation": {"source": "a calculated one from the Alexandria database", "space_group": "C2/m", "cell": {"a": 14.461, "b": 3.299, "c": 6.622, "beta": 103.49}, "sites": [["Zr", "4i", 0.1669, 0, 0.0838], ["Zr", "4i", 0.1714, 0, 0.5843], ["Zr", "4i", 0.4986, 0, 0.7625], ["C", "2a", 0, 0, 0], ["C", "4i", 0.334, 0, 0.6656], ["O", "2c", 0, 0, 0.5], ["N", "4i", 0.3351, 0, 0.1708]]}}, "notes_on_the_results": {"notes": ["Through its 3 C and 3 N, Zr1 shares edges with 12 Zr, and corners with 6 Zr (Zr–C/N–Zr 177 to 180°). Through its 3 C, 1 O and 2 N, Zr2 shares edges with 12 Zr, and corners with 6 Zr (Zr–C/N/O–Zr 177 to 180°). Through its 3 C, 2 O and 1 N, Zr3 shares edges with 12 Zr, and corners with 6 Zr (Zr–C/N/O–Zr 177 to 180°).", "No lower state came from starting with parallel spins."]}, "run_times": {"relaxation_and_ground_state": ["The learned potential PET-MAD, first guess at the structure, which DFT may not use (12 atoms): 13 s on 4 vCPUs (AMD EPYC).", "r²SCAN single point, 2 runs (12 atoms): 8 s (240 k-points, light settings) and 16 s (80 k-points, spin-polarised) on 4 vCPUs (AMD EPYC).", "r²SCAN single point, 3 runs (12 atoms): from 9 s (240 k-points, spin-polarised, light settings) to 12 s (600 k-points) on 16 vCPUs (AMD EPYC), summing to 30 s.", "r²SCAN relaxation (12 atoms, 288 k-points, 5 steps): 11 s on 16 vCPUs (AMD EPYC).", "r²SCAN single point with band energies (12 atoms, 288 k-points, bands at 404 k-points): 12 s on 16 vCPUs (AMD EPYC).", "Together these used 17 vCPU-minutes."]}}